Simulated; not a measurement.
{"formula": "RbKS", "space_group": "Pnma", "property": "phonon spectrum", "method": {"name": "harmonic phonons by finite displacements in r²SCAN+rVV10", "program": "The DFT code for the forces and phonopy 4.13 for the interpolation, with our own scripts for the force constants and sums", "known_error": "In our tests of r²SCAN on insulators without moments, the highest optical frequency at Γ, without any longitudinal shift, was typically 1.3% from the measured one (91 crystals) and the entropy at 298 K 1.2% (62), with nine in ten within about 6 and 4%, but one soft polar mode was 30% too low."}, "notes": ["The force constants are from frozen waves at 8 distinct wavevectors, on a superlattice that is at least 9 Å across.", "The LO–TO splitting is from Born charges and ε∞ found by perturbation theory with r²SCAN.", "The optical frequencies at Γ are without the shift of the longitudinal modes.", "On a superlattice under 10 Å across the displacements may be off by 5% or more, since it has few of the long waves on which they rest.", "The sums over the modes are given whether or not the crystal survives to each temperature, and leave out anharmonicity and thermal expansion.", "An instability between the calculated wavevectors could be missed, as could a weak one to a uniform strain.", "The Debye temperature is that of a Debye spectrum with the same mean frequency, and can lie far from the usual one, which rests on the sound waves.", "The dispersion's lines are in the reciprocal axes of the conventional cell, and run from Γ up to the wave that doubles the primitive cell. A point with * is interpolated, which is least sure for the lowest branches, and can make a real mode imaginary. At ζ = 0 the longitudinal modes have their shift for that direction. On a superlattice under 10 Å across, a low mode with * can be off by half or more, as one was in our test of HfVGe.", "Wavevectors q are in the reciprocal axes of the conventional cell.", "The remaining notes are on the crystal's structure and ground state.", "The gap in r²SCAN+rVV10 is typically 20 to 30% too narrow, by our tests."], "caution": "The crystal's structure or ground state is in some doubt; see the notes after the results.", "structure": {"cell": {"a": 8.135, "b": 4.977, "c": 9.38}, "sites": [["Rb", "4c", 0.0209, 0.25, 0.1821], ["K", "4c", 0.1502, 0.25, 0.576], ["S", "4c", 0.2635, 0.25, 0.8923]], "relaxed_in": "r²SCAN+rVV10", "starting_structure": "a calculated one from the Materials Project"}, "values": {"has_imaginary_modes": false, "highest_frequency_cm-1": 248, "optical_frequencies_at_gamma_cm-1": [53, 53, 54, 60, 61, 62, 65, 70, 76, 81, 88, 90, 92, 92, 93, 93, 117, 118, 125, 140, 146, 150, 150, 155, 176, 177, 177, 179, 180, 195, 196, 202, 205], "highest_longitudinal_frequency_at_gamma_cm-1": 248, "frequencies_at_zone_boundary_cm-1": {"q = (0, 0, 1/2)": [35, 35, 35, 35, 52, 52, 60, 60, 67, 67, 72, 72, 83, 83, 93, 93, 96, 96, 107, 107, 120, 120, 134, 134, 152, 152, 169, 169, 177, 177, 180, 180, 194, 194, 235, 235], "q = (1/2, 0, 0)": [35, 35, 40, 40, 55, 55, 61, 61, 62, 62, 68, 68, 76, 76, 81, 81, 94, 94, 97, 97, 114, 114, 151, 151, 157, 157, 178, 178, 179, 179, 187, 187, 199, 199, 216, 216], "q = (1/2, 0, 1/2)": [45, 45, 46, 46, 50, 50, 54, 54, 68, 68, 68, 68, 78, 78, 88, 88, 97, 97, 103, 103, 115, 115, 124, 124, 157, 157, 176, 176, 178, 178, 179, 179, 214, 214, 218, 218], "q = (1/2, 1/2, 0)": [45, 45, 45, 45, 62, 62, 62, 62, 63, 63, 63, 63, 93, 93, 93, 93, 110, 110, 110, 110, 140, 140, 140, 140, 156, 156, 156, 156, 189, 189, 189, 189, 194, 194, 194, 194], "q = (0, 1/2, 0)": [51, 51, 52, 52, 59, 59, 60, 60, 67, 67, 71, 71, 88, 88, 93, 93, 111, 111, 124, 124, 125, 125, 149, 149, 150, 150, 154, 154, 178, 178, 191, 191, 192, 192, 202, 202], "q = (0, 1/2, 1/2)": [51, 51, 54, 54, 55, 55, 61, 61, 65, 65, 77, 77, 84, 84, 94, 94, 105, 105, 114, 114, 131, 131, 145, 145, 151, 151, 160, 160, 183, 183, 190, 190, 194, 194, 198, 198], "q = (1/2, 1/2, 1/2)": [51, 51, 51, 51, 60, 60, 60, 60, 64, 64, 64, 64, 87, 87, 87, 87, 103, 103, 103, 103, 143, 143, 143, 143, 161, 161, 161, 161, 187, 187, 187, 187, 194, 194, 194, 194]}, "dispersion_cm-1": {"(ζ, 0, 0)": {"ζ = 0": [0, 0, 0, 53, 53, 54, 60, 61, 62, 65, 70, 76, 81, 88, 90, 92, 93, 93, 95, 117, 118, 125, 140, 147, 150, 155, 176, 177, 177, 179, 180, 195, 196, 196, 202, 230], "ζ = 1/4*": [20, 22, 32, 48, 51, 56, 59, 60, 61, 62, 68, 74, 82, 83, 87, 89, 92, 94, 96, 103, 115, 120, 145, 150, 153, 156, 177, 177, 179, 180, 182, 192, 197, 198, 205, 226], "ζ = 1/2": [35, 35, 40, 40, 55, 55, 61, 61, 62, 62, 68, 68, 76, 76, 81, 81, 94, 94, 97, 97, 114, 114, 151, 151, 157, 157, 178, 178, 179, 179, 187, 187, 199, 199, 216, 216]}, "(0, ζ, 0)": {"ζ = 0": [0, 0, 0, 53, 53, 54, 60, 61, 62, 65, 70, 76, 81, 90, 92, 92, 93, 93, 100, 117, 118, 125, 140, 146, 150, 150, 155, 176, 177, 179, 180, 195, 196, 202, 205, 239], "ζ = 1/4*": [34, 34, 50, 52, 53, 58, 59, 62, 64, 65, 71, 73, 84, 88, 96, 97, 101, 104, 111, 122, 125, 126, 142, 143, 150, 151, 153, 166, 176, 181, 182, 194, 194, 194, 197, 230], "ζ = 1/2": [51, 51, 52, 52, 59, 59, 60, 60, 67, 67, 71, 71, 88, 88, 93, 93, 111, 111, 124, 124, 125, 125, 149, 149, 150, 150, 154, 154, 178, 178, 191, 191, 192, 192, 202, 202]}, "(0, 0, ζ)": {"ζ = 0": [0, 0, 0, 53, 53, 54, 60, 61, 62, 67, 70, 76, 81, 88, 90, 92, 92, 93, 102, 117, 118, 125, 140, 146, 150, 150, 161, 176, 177, 177, 179, 180, 196, 202, 205, 248], "ζ = 1/4*": [18, 18, 31, 48, 50, 54, 60, 61, 64, 68, 70, 79, 79, 86, 93, 93, 93, 95, 99, 113, 121, 127, 129, 146, 150, 151, 163, 174, 177, 177, 180, 180, 194, 195, 220, 245], "ζ = 1/2": [35, 35, 35, 35, 52, 52, 60, 60, 67, 67, 72, 72, 83, 83, 93, 93, 96, 96, 107, 107, 120, 120, 134, 134, 152, 152, 169, 169, 177, 177, 180, 180, 194, 194, 235, 235]}}, "density_of_states": {"bin_width_cm-1": 20, "percent_of_modes": [0, 3, 15, 15, 13, 10, 6, 10, 7, 14, 4, 1, 0]}, "mean_frequency_cm-1": 116, "mean_frequency_by_element_cm-1": {"Rb": 67, "K": 126, "S": 155}, "debye_temperature_of_the_mean_frequency_K": 222, "widest_gap_cm-1": 0, "zero_point_energy_meV_per_atom": 21.5, "vibrational_free_energy_meV_per_atom": {"50 K": 20, "100 K": 13, "200 K": -14, "298 K": -54, "600 K": -218, "1000 K": -496}, "vibrational_entropy_J_per_K_mol_atoms": {"50 K": 7.5, "100 K": 18.5, "200 K": 33.6, "298 K": 43.1, "600 K": 60.2, "1000 K": 72.9}, "isochoric_heat_capacity_J_per_K_mol_atoms": {"50 K": 11.9, "100 K": 19.5, "200 K": 23.3, "298 K": 24.2, "600 K": 24.7, "1000 K": 24.9}, "isochoric_specific_heat_at_298_K_J_per_g_K": 0.463, "mean_on_site_force_constant_N_per_m": {"Rb": 25, "K": 41, "S": 50}, "rms_displacement_along_one_axis_at_298_K_Å": {"Rb": 0.166, "K": 0.152, "S": 0.142}, "rms_displacement_along_one_axis_at_0_K_Å": {"Rb": 0.058, "K": 0.064, "S": 0.064}, "rms_displacement_by_axis_at_298_K_Å": {"Rb": {"a": 0.159, "b": 0.168, "c": 0.171}, "K": {"a": 0.168, "b": 0.145, "c": 0.143}, "S": {"a": 0.147, "b": 0.138, "c": 0.142}}}, "ground_state": {"method": "r²SCAN+rVV10", "program": "dft", "energy_above_hull_meV_per_atom": 0, "magnetic_order": "none"}, "notes_on_the_results": {"notes": ["The zone's boundary is listed only where a wave doubles the cell. The softest mode there has 63% of its kinetic energy on Rb, 21% on K and 16% on S, and moves the atoms mostly along b. Rb moves furthest.", "The spectrum has no gap wider than 6 cm⁻¹.", "The remaining notes are on the crystal's structure and ground state.", "Learned potentials relaxed some other structures of this formula and put them higher, and DFT didn't calculate them, so one may still be lower."]}, "run_times": {"this_property": ["r²SCAN+rVV10 single point (12 atoms, 64 k-points): 21 s on 4 vCPUs (AMD EPYC).", "r²SCAN+rVV10 single point, 50 runs: from 8 s (12 atoms, 64 k-points) to 21 s (24 atoms, 32 k-points) on 16 vCPUs (AMD EPYC), summing to 13 min.", "r²SCAN DFPT permittivity and Born charges with their ground state (12 atoms, 54 k-points, further k-points of its own for the field's response): 13 s on 16 vCPUs (AMD EPYC).", "phonopy, phonon spectrum and thermal properties from given force constants (12 atoms): 3 s on 4 vCPUs (Intel Xeon).", "phonopy, phonon density of states from given force constants (12 atoms): 2 s on 4 vCPUs (Intel Xeon).", "phonopy, phonon dispersion from given force constants (12 atoms): 2 s on 4 vCPUs (Intel Xeon).", "Together these used 3.5 vCPU-hours."]}}